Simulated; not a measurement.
{"formula": "Re2SeS3", "space_group": "P-1", "property": "refractive index and optical absorption", "method": {"name": "r²SCAN+rVV10 by independent particles, moved to HSE06's gap, without excitons, local fields, phonons or spin–orbit coupling", "program": "dft", "known_error": "In our tests on 54 crystals with direct gaps over 1.2 eV, it missed the refractive index measured below the gap by 3% on average, while Abbe numbers were about a quarter too high, and absorption near the edge was often only half the measured."}, "notes": ["Local fields would lower the index and the absorption most for light polarised perpendicular to its layers. In our tests on four layered semiconductors, that index less the one within the layers was 0.2 to 0.6 too high, so a large birefringence may be half the real one, and a small one many times too small or of the wrong sign. If p, d or f levels of Re form a band edge, spin–orbit coupling mixes them, which can brighten a weak or forbidden transition, though not one that parity forbids, and can shrink the spread between polarisations.", "The onsets share the error of HSE06's gap. In our tests on 150 semiconductors to which it gave 1 to 4 eV, HSE06 missed the measured gap by 0.3 eV on average, and was up to about 1 eV too narrow in ionic ones.", "Coordinates of k are in the reciprocal axes of the conventional cell.", "The remaining notes are on the crystal's structure and ground state.", "The gap in r²SCAN+rVV10 is typically 20 to 30% too narrow, by our tests."], "caution": "Some of these results are doubtful; see the notes after them.", "structure": {"cell": {"a": 6.434, "b": 6.575, "c": 6.479, "alpha": 91.08, "beta": 104.25, "gamma": 118.93}, "sites": [["Re", "2i", 0.012, 0.2082, 0.0021], ["Re", "2i", 0.4371, 0.1878, 0.0076], ["Se", "2i", 0.2529, 0.6316, 0.2147], ["S", "2i", 0.2343, 0.8517, 0.7537], ["S", "2i", 0.2398, 0.1101, 0.282], ["S", "2i", 0.2795, 0.3948, 0.7872]], "relaxed_in": "r²SCAN+rVV10", "starting_structure": "a calculated one from the Open Quantum Materials Database"}, "values": {"refractive_index_at_long_wavelengths": 3.41, "electronic_permittivity": 11.6, "refractive_index_at_589_nm": 4.08, "refractive_index_at_589_nm_by_polarisation": {"nearly perpendicular to the ab plane": 3.09, "at 31° from b": 4.3, "at 3° from a": 4.68}, "birefringence_at_long_wavelengths": 0.849, "birefringence_at_589_nm": 1.596, "abbe_number": null, "onset_of_direct_absorption_at_1_per_μm_eV": 1.69, "onset_above_band_gap_eV": 0.07, "onset_of_direct_absorption_at_10_per_μm_eV": 2.29, "direct_absorption_at_589_nm_per_μm": 5.9, "efficiency_of_an_ideal_solar_cell_0.5_μm_thick_by_direct_absorption_percent": 27.0}, "ground_state": {"method": "r²SCAN+rVV10", "program": "dft", "energy_above_hull_meV_per_atom": 3, "magnetic_order": "none"}, "notes_on_the_results": {"notes": ["Every transition is moved up by 0.48 eV, which makes the least direct gap 1.69 eV, as in HSE06. The band gap in HSE06 is 1.62 eV, and without phonons nothing is absorbed between the two.", "The transition across r²SCAN+rVV10's least direct gap, at a point near k = (0.02, −0.1, 0.32), is weak: its Kane energy 2|p|²/m is 0.56 eV, as a mean over polarisations. The first transition at that point whose mean Kane energy is 1 eV or more lies 1.34 eV higher.", "Some polarisation reaches 1 per μm at 1.69 eV, and at 2.03 eV all of them do, a spread of 0.34 eV. The first polarisation lies at 41° from b and the last at 29° from c, 88° apart.", "Up to 9 eV, the mean ε₂, smoothed by 0.1 eV, has peaks of 12 at 3.2 eV and 13 at 5.0 eV.", "Light of 589 nm lies above the direct gap, so the index there is the real part of a complex one, which we haven't tested and which can change fast with the wavelength. The mean index rises by 0.3506 from 656 to 486 nm, for an Abbe number of 8.8, which doesn't count, since the crystal absorbs at or near those wavelengths.", "Sunlight (AM1.5G) offers 24.9 mA/cm² above the band gap of 1.62 eV, of which a film 500 nm thick on a mirror, with no reflection at its front, absorbs 22.3 by direct transitions. With only the radiative loss of a perfect absorber with that gap, a film's efficiency would be 27.0%.", "Spin–orbit coupling, which is left out, narrows the least direct gap by 0.21 eV, and may move the onsets by as much. The absorption at 589 nm could then be much stronger."]}, "run_times": {"this_property": ["HSE06 single point with band energies (12 atoms, 80 k-points, bands at 7 k-points): 21 s on 16 vCPUs (AMD EPYC).", "r²SCAN+rVV10 single point with independent-particle optics (12 atoms, 80 k-points, 130 bands, k·p interpolation between the k-points): 17 s on 16 vCPUs (AMD EPYC).", "r²SCAN+rVV10 single point with independent-particle optics (12 atoms, 80 k-points, 1 k-point for the optics, 38 empty bands): 17 s on 16 vCPUs (Intel Xeon).", "Together these used 15 vCPU-minutes."]}}